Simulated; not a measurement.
{"formula": "La5AgAu4", "space_group": "P4/mmm", "property": "Bader charges", "method": {"name": "r²SCAN, with Bader's analysis of the density", "program": "our DFT code", "known_error": "In our tests on over 100 crystals, our DFT code's and VASP's mean charges of an element differed by 0.01 e in the median, and by about 0.3 e at most, in perchlorates, where our DFT code's match a calculation with all the electrons."}, "notes": ["Sites are numbered by element in the order of the structure's list, and are given only where an element's atoms differ by 0.05 e or more.", "A Bader charge is not an oxidation state: in a salt it's usually smaller, and in an alloy it also counts how the atoms share the space.", "Our own script averages the atoms' charges, and gives any maximum of the density on a bond between two like atoms of a non-metal or metalloid to those atoms.", "Electrons between the atoms, as in an electride, count as an atom's unless the density has a maximum there.", "The values leave out spin–orbit coupling."], "values": {"mean_charges_e": {"La": 1.46, "Ag": -1.23, "Au": -1.52}, "charges_of_unlike_sites_e": {"La1": 1.5, "La2": 1.49, "La3": 1.41}, "mean_basin_volumes_Å3": {"La": 23.2, "Ag": 30.0, "Au": 31.2}}, "structure": {"cell": {"a": 3.775, "c": 18.975}, "sites": [["La", "1a", 0, 0, 0], ["La", "2g", 0, 0, 0.1988], ["La", "2g", 0, 0, 0.3964], ["Ag", "1d", 0.5, 0.5, 0.5], ["Au", "2h", 0.5, 0.5, 0.0997], ["Au", "2h", 0.5, 0.5, 0.3006]], "relaxed_in": "r²SCAN", "starting_structure": "a calculated one from the Alexandria database"}, "ground_state": {"method": "r²SCAN", "program": "our DFT code", "energy_above_hull_meV_per_atom": 51, "magnetic_order": "none"}, "run_times": {"this_property": ["Our DFT code, r²SCAN single point with Bader charges (10 atoms, 324 k-points): 50 s on 4 vCPUs (AMD EPYC)."]}}